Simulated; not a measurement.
{"formula": "TaV4Mo5", "space_group": "P4/mmm", "property": "plasma frequency and Fermi velocity", "method": {"name": "r²SCAN", "program": "The DFT code and BoltzTraP2 26.3.1", "known_error": "In our tests on 28 metals, its plasma frequencies missed the measured ones by 13% in the median and were mostly too high, most of all in the magnets Fe and FeSn, at 1.7 and 2.6 times the measured."}, "notes": ["BoltzTraP2 interpolated the bands from 6045 irreducible k-points. The sums over the Fermi surface are at 300 K, without spin–orbit coupling. The plasma frequency is Drude's, unscreened. All electrons are taken to have one mean free path λ, which isn't calculated. Correlations that make electrons heavier are left out."], "structure": {"cell": {"a": 3.094, "c": 15.442}, "sites": [["Ta", "1a", 0, 0, 0], ["V", "2g", 0, 0, 0.2048], ["V", "2g", 0, 0, 0.4018], ["Mo", "1d", 0.5, 0.5, 0.5], ["Mo", "2h", 0.5, 0.5, 0.1077], ["Mo", "2h", 0.5, 0.5, 0.304]], "relaxed_in": "r²SCAN", "starting_structure": "a calculated one from the Alexandria database"}, "values": {"plasma_frequency_eV": 7.38, "rms_fermi_velocity_1e5_m_per_s": 7.01, "resistivity_times_mean_free_path_1e-16_ohm_m2": 6.79, "lowest_plasma_frequency_eV": 6.84, "highest_plasma_frequency_eV": 7.64, "resistivity_times_mean_free_path_along_best_axis_1e-16_ohm_m2": 6.33, "resistivity_times_mean_free_path_along_worst_axis_1e-16_ohm_m2": 7.96}, "ground_state": {"method": "r²SCAN", "program": "dft", "energy_above_hull_meV_per_atom": 26, "magnetic_order": "none"}, "notes_on_the_results": {"notes": ["The plasma frequency is 7.64 eV in the ab plane and 6.84 along c, with a root mean square of 7.38. On their own k-mesh, these sums have 0.63 states per eV and atom at the Fermi level.", "The resistivity times λ is 6.33 × 10⁻¹⁶ Ω m² in the ab plane and 7.96 along c, with a harmonic mean of 6.79."]}, "run_times": {"this_property": ["r²SCAN single point with band energies (10 atoms, 324 k-points, bands at 63 k-points): 16 s on 4 vCPUs (AMD EPYC).", "r²SCAN single point with band energies, 15 runs (10 atoms, 324 k-points): from 8 s (bands at 144 k-points) to 27 s (bands at 1,209 k-points) on 16 vCPUs (AMD EPYC), summing to 4.5 min.", "BoltzTraP2, band interpolation and Boltzmann transport, 5 runs (10 atoms, 15 bands): from 11 s (144 irreducible k-points) to 57 s (2,240 irreducible k-points) on 4 vCPUs (AMD EPYC), summing to 1.9 min.", "BoltzTraP2, band interpolation and Boltzmann transport (10 atoms, 15 bands, 6,045 irreducible k-points): 3.3 min on 32 vCPUs (AMD EPYC).", "Together these used 3.1 vCPU-hours."]}}